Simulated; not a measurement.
{"formula": "KRhF6", "space_group": "R-3", "property": "magnetic ordering temperature, exchange couplings and magnons", "method": {"name": "r²SCAN fit to collinear orders' energies, with a classical Monte Carlo", "program": "The DFT code and UppASD 6.0.2", "known_error": "On insulators in our tests, it came within a quarter of the measured ordering temperature for 8 of 17, and was mostly too high."}, "notes": ["These values belong to the calculated collinear order, which may well not be the real one, and another order would have others.", "The couplings are from the energies of collinear orders, with the relaxed crystal held. 16 runs were made, in cells of up to 32 atoms. The k-meshes have 40 to 100 points. The order's distortion, which is averaged out of the structure, is left out of these runs too. It lowers the calculated order, so the model can understate that order's stability and its ordering temperature.", "The model leaves out anisotropy, which can hold a collinear order against a small gain.", "The Curie–Weiss temperature is much rougher than an ordering temperature, and can have the wrong sign where couplings compete.", "A coupling's neighbours are the number of such pairs that an atom of its first site has, on average.", "With the same couplings, quantum spins S would have mean-field and Curie–Weiss temperatures (S + 1)/S times as large as these classical ones.", "The remaining notes are on the crystal's structure and ground state.", "r²SCAN can choose the wrong magnetic order, or give one to a crystal that really has none."], "caution": "Some of these results are doubtful; see the notes after them.", "values": {"neel_temperature_K": null, "mean_field_temperature_K": null, "curie_weiss_temperature_K": -8.7, "model_keeps_the_order": false, "magnon_bandwidth_meV": null, "mean_spins_with_what_they_induce_μB": {"Rh": 2.0}, "chief_couplings": [{"pair": "Rh–Rh", "distance_Å": 4.91, "neighbours": 6, "spins": "67% opposed", "J_meV": -0.38}]}, "structure": {"cell": {"a": 7.405, "c": 7.244}, "sites": [["K", "3a", 0, 0, 0], ["Rh", "3b", 0, 0, 0.5], ["F", "18f", 0.0639, 0.2288, 0.651]], "relaxed_in": "r²SCAN", "starting_structure": "a calculated one from the Materials Project"}, "ground_state": {"method": "r²SCAN", "program": "dft", "energy_above_hull_meV_per_atom": 0, "magnetic_order": "antiferromagnetic"}, "notes_on_the_results": {"notes": ["They are fitted to E = −Σ J e·e over pairs of unit vectors, so a positive J favours parallel spins. There are 5 couplings, out to 8.9 Å, which take in those of longer bonds. Of the couplings, 4 are too small to tell from none, and taken as none. The fit misses the energies by 0.14 meV per spin, where those energies span 2.4 meV per spin. So large a misfit could hide weak couplings that matter, so the results are rough. One of the orders lies 0.54 meV per spin below the calculated order.", "All of one atom's couplings add up to: Rh +0.75 meV. In such a sum each counts as positive where it favours this order. In the model, parallel spins lie 1.5 meV per spin above this order, with the structure held.", "Cooled in UppASD, the model ends in another collinear order, 0.75 meV per spin below this order. That gain is 66.7% of the cooled state's energy. In that state the Rh–Rh pairs at 4.91 Å that are parallel in this order have a mean cosine of −1.00.", "In a classical Monte Carlo (UppASD) the cooled state orders at 6.3 K, against 8.7 K in mean field. Since that state isn't the collinear order that was calculated, neither of its temperatures is given as a value.", "The remaining notes are on the crystal's structure and ground state.", "In its magnetic order, a distortion strains the crystal by up to 1.1% and shifts atoms by up to 0.03 Å, which is averaged out in the structure that is given.", "Without a U, the gap in r²SCAN of a compound with moments on an open d shell can be several times too narrow.", "The ground state leaves out spin–orbit coupling, which is strong on Rh, and can change or remove the moments, and with them the order and any gap."]}, "run_times": {"this_property": ["r²SCAN single point, 14 runs (spin-polarised): from 7 s (32 atoms, 49 k-points) to 25 s (32 atoms, 45 k-points) on 16 vCPUs, summing to 3.6 min.", "r²SCAN single point, 2 runs (16 atoms, 80 k-points, spin-polarised): 11 to 12 s each on 4 vCPUs (AMD EPYC).", "UppASD, classical Heisenberg Monte Carlo temperature scan with the model's ground state (2 spins and 6 couplings per cell, supercells of some thousands of spins): 33 s on 16 vCPUs (AMD EPYC).", "Together these used 68 vCPU-minutes."]}}